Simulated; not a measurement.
{"formula": "Ca3ScIn4", "space_group": "P4/mmm", "property": "plasma frequency and Fermi velocity", "method": {"name": "r²SCAN", "program": "The DFT code and BoltzTraP2 26.3.1", "known_error": "In our tests on 28 metals, its plasma frequencies missed the measured ones by 13% in the median and were mostly too high, most of all in the magnets Fe and FeSn, at 1.7 and 2.6 times the measured."}, "notes": ["BoltzTraP2 interpolated the bands from 637 irreducible k-points. The sums over the Fermi surface are at 300 K, without spin–orbit coupling. The plasma frequency is Drude's, unscreened. All electrons are taken to have one mean free path λ, which isn't calculated. Correlations that make electrons heavier are left out."], "structure": {"cell": {"a": 3.706, "c": 15.516}, "sites": [["Ca", "1a", 0, 0, 0], ["Ca", "2g", 0, 0, 0.2617], ["Sc", "1b", 0, 0, 0.5], ["In", "2h", 0.5, 0.5, 0.1321], ["In", "2h", 0.5, 0.5, 0.3936]], "relaxed_in": "r²SCAN", "starting_structure": "a calculated one from the Alexandria database"}, "values": {"plasma_frequency_eV": 4.6, "rms_fermi_velocity_1e5_m_per_s": 6.88, "resistivity_times_mean_free_path_1e-16_ohm_m2": 17.4, "lowest_plasma_frequency_eV": 4.03, "highest_plasma_frequency_eV": 4.86, "resistivity_times_mean_free_path_along_best_axis_1e-16_ohm_m2": 16.2, "resistivity_times_mean_free_path_along_worst_axis_1e-16_ohm_m2": 20.5}, "ground_state": {"method": "r²SCAN", "program": "dft", "energy_above_hull_meV_per_atom": 20, "magnetic_order": "none"}, "notes_on_the_results": {"notes": ["The plasma frequency is 4.86 eV in the ab plane and 4.03 along c, with a root mean square of 4.60. On their own k-mesh, these sums have 0.46 states per eV and atom at the Fermi level.", "The resistivity times λ is 16.2 × 10⁻¹⁶ Ω m² in the ab plane and 20.5 along c, with a harmonic mean of 17.4."]}, "run_times": {"this_property": ["r²SCAN single point with band energies (8 atoms, 256 k-points, bands at 45 k-points): 16 s on 4 vCPUs (AMD EPYC).", "r²SCAN single point with band energies, 6 runs (8 atoms, 256 k-points): from 9 s (bands at 110 k-points) to 18 s (bands at 637 k-points) on 16 vCPUs, summing to 81 s.", "BoltzTraP2, band interpolation and Boltzmann transport, 4 runs (8 atoms, 9 bands): from 8 s (45 irreducible k-points) to 10 s (637 irreducible k-points) on 4 vCPUs (AMD EPYC), summing to 34 s.", "Together these used 25 vCPU-minutes."]}}